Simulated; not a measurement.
{"formula": "ScCr6P4", "space_group": "P-6m2", "property": "Bader charges", "method": {"name": "r²SCAN, with Bader's analysis of the density", "program": "our DFT code", "known_error": "In our tests on over 100 crystals, our DFT code's and VASP's mean charges of an element differed by 0.01 e in the median, and by about 0.3 e at most, in perchlorates, where our DFT code's match a calculation with all the electrons."}, "notes": ["Sites are numbered by element in the order of the structure's list, and are given only where an element's atoms differ by 0.05 e or more.", "A Bader charge is not an oxidation state: in a salt it's usually smaller, and in an alloy it also counts how the atoms share the space.", "Our own script averages the atoms' charges, and gives any maximum of the density on a bond between two like atoms of a non-metal or metalloid to those atoms.", "Electrons between the atoms, as in an electride, count as an atom's unless the density has a maximum there.", "The remaining notes are on the crystal's structure and ground state.", "r²SCAN puts the magnetic metals Cr, Fe and Co too low in energy beside many of their compounds, so one that has been made can seem unstable, most of all where that element is among its competing phases.", "r²SCAN can give a metal moments that are too large, or that the real one lacks, and can choose the wrong order.", "r²SCAN's large moments on Cr made several metals' volumes over 5% too large in our tests."], "caution": "The crystal's structure or ground state is in some doubt; see the notes after the results.", "structure": {"cell": {"a": 7.053, "c": 3.536}, "sites": [["Sc", "1a", 0, 0, 0], ["Cr", "3j", 0.5388, 0.4612, 0], ["Cr", "3k", 0.2061, 0.7939, 0.5], ["P", "1c", "1/3", "2/3", 0], ["P", "3k", 0.8251, 0.1749, 0.5]], "relaxed_in": "r²SCAN", "starting_structure": "a guess, made by putting other elements into a structure that a learned potential had relaxed, and scaling its cell"}, "values": {"mean_charges_e": {"Sc": 1.63, "Cr": 0.74, "P": -1.51}, "charges_of_unlike_sites_e": {"Cr1": 0.82, "Cr2": 0.65, "P1": -1.6, "P2": -1.48}, "mean_basin_volumes_Å3": {"Sc": 10.8, "Cr": 11.0, "P": 18.9}}, "ground_state": {"method": "r²SCAN", "program": "our DFT code", "energy_above_hull_meV_per_atom": 21, "magnetic_order": "antiferromagnetic"}, "notes_on_the_results": {"notes": ["The remaining notes are on the crystal's structure and ground state.", "A non-collinear magnetic order, of which none was calculated, is likely to be lower.", "In its magnetic order, a distortion strains the crystal by up to 0.4% and shifts atoms by up to 0.08 Å, which is averaged out in the structure that is given."]}, "run_times": {"this_property": ["Our DFT code, r²SCAN single point with Bader charges (22 atoms, 336 k-points, spin-polarised): 2.0 min on 16 vCPUs (AMD EPYC)."]}}